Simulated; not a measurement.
{"formula": "La4FeSb2S10", "space_group": "Pbcm", "property": "the gap and the moments in a hybrid functional", "method": {"name": "a hybrid functional, starting from the crystal as relaxed in r²SCAN", "program": "dft", "settings": {"hybrid": "r2SCANh"}, "run_in": "r²SCANh", "as_run": ["The DFT code calculated the crystal as relaxed in r²SCAN, with no atom moved and in its magnetic order, in r²SCANh, which has 10% exact exchange at every range, with the rest of exchange and correlation from r²SCAN."], "in_general": "Bands and any moments are made self-consistent in the hybrid from the ground state's magnetic order, with atoms held and without spin–orbit coupling. The less a crystal screens, the more exact exchange it needs. In our tests against 125 nonmagnetic solids' measured gaps, HSE06 was mostly nearer where PBE0 gave under 5 eV, which averaged 0.5 too wide. PBE0 was nearer above. Beyond 6.5 eV both fell short. The DFT code gives the levels and the moments, and our own scripts find the band edges among them."}, "notes": ["The DFT code calculated the crystal as relaxed in r²SCAN, with no atom moved and in its magnetic order, in r²SCANh, which has 10% exact exchange at every range, with the rest of exchange and correlation from r²SCAN."], "structure": {"cell": {"a": 15.109, "b": 7.679, "c": 13.352}, "sites": [["La", "4c", 0.1245, 0.25, 0], ["La", "4c", 0.6256, 0.25, 0], ["La", "4d", 0.1907, 0.618, 0.25], ["La", "4d", 0.4376, 0.3773, 0.25], ["Fe", "4c", 0.3767, 0.25, 0], ["Sb", "4d", 0.0366, 0.9566, 0.25], ["Sb", "4d", 0.2841, 0.0455, 0.25], ["S", "4d", 0.1265, 0.2354, 0.25], ["S", "4d", 0.3739, 0.7598, 0.25], ["S", "8e", 0.0441, 0.5744, 0.1049], ["S", "8e", 0.2088, 0.588, 0.605], ["S", "8e", 0.2914, 0.0768, 0.6012], ["S", "8e", 0.4639, 0.0884, 0.1045]], "relaxed_in": "r²SCAN", "starting_structure": "a measured one from the Crystallography Open Database"}, "values": {"band_gap_by_r²SCANh_in_eV": 1.54}, "notes_on_the_results": {"notes": ["Band gap (r²SCANh): 1.54 eV, direct. That is in the zone of the magnetic cell, which is twice as large as the crystal's primitive cell and folds its bands. r²SCAN's own gap is 0.39 eV, and direct.", "Moments in r²SCANh: Fe 3.29 (3.19 before) μB, with a net moment of 0.00 μB per formula unit."]}, "run_times": {"this_calculation": ["r²SCANh single point (136 atoms, 4 k-points, spin-polarised): 8.2 min on 32 vCPUs (AMD EPYC)."]}}